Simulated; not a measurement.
{"material": "CuGa₂ with Ag on 1 of 7 Cu sites", "family": "alloyed compounds of solder joints and wire bonds", "design": {"compound": "CuGa2", "pad_additive": "Ag", "pad_percent": 10, "solder_additive": "none", "solder_percent": 40}, "formula": "Cu6AgGa14", "started_from": "a measured structure of the plain compound (Zeitschrift für Metallkunde 63, 52, 1972; Crystallography Open Database 1524302)", "space_group_of_that_start": "P4/mmm", "method": "r²SCAN, at 0 K, with the cell and atoms relaxed and without spin–orbit coupling", "check_against_measurements": {"summary": "For plain compounds the change of volume passed its check against diffraction, where differences between two missed by 1.6 percentage points (root mean square, 106 crystals), or 2.1 for those of Fe and Co (19). So did an additive's effect on it in alloys without Fe or Co, missing by 0.8 in 10 series. The heat was compared with calorimetry on 52 crystals, and on 11 additions, whose effects it missed by 3.7 kJ for each mole of atoms, against a bar of 2.5, and the energy above rivals is unchecked.", "properties": {"change of volume": {"bar": "missed, with an error in an additive's effect of 1.01 percentage points in alloys with Fe or Co, the only ones that missed, against a bar of 1 and 1.7 for predicting no change", "least_change_taken_as_resolved": "2.2 percentage points"}, "heat of reaction": {"bar": "missed, with an error in a change of 11 kJ for each mole of atoms, against a bar of 8 and 27 for predicting no change", "least_change_taken_as_resolved": "11.1 kJ/mol of atoms"}}}, "warnings": "The compound is in the lowest of the ordered structures that were tried, which isn't always the one that is known, and it may form only when hot or under pressure. Most measured compounds of Cu, Ni, Fe and Co give out more heat than is calculated, so a positive heat needn't mean that one doesn't form. The rivals are the elements and a list of binary compounds, calculated in the same way, with no solid solutions or ternary compounds. Phonons aren't tested.", "volume_change_on_forming_from_the_solid_elements_percent": -7.62, "heat_of_formation_kJ_per_mole_of_atoms": -5.0, "energy_above_its_rivals_kJ_per_mole_of_atoms": 1.55, "rivals_lowest_mixture_by_shares_of_the_atoms": {"Ga": 0.071, "Ag2Ga": 0.071, "CuGa2": 0.857}, "largest_move_of_an_atom_on_relaxing_angstrom": 0.11, "largest_strain_of_the_cells_shape_percent": 1.0, "passes_the_test_of_stability": true, "test_of_stability": "On relaxing, no atom moves by over 0.6 Å and the cell's shape strains by at most 12%. The crystal also lies at most 5 kJ for each mole of atoms above its rivals, or, if the compound without additives already lies above its own rivals, at most 5 kJ more than that.", "volume_cubic_angstrom_per_atom": 15.599, "density_g_per_cm3": 7.428, "structure_before_relaxing": {"cell_angstrom": [[6.3229, 0.0, 0.0], [1.2646, 6.9592, 0.0], [2.5291, 2.1336, 7.421]], "symbols": ["Ag", "Ga", "Ga", "Cu", "Ga", "Ga", "Cu", "Ga", "Ga", "Cu", "Ga", "Ga", "Cu", "Ga", "Ga", "Cu", "Ga", "Ga", "Cu", "Ga", "Ga"], "fractional_positions": [[0.0, 0.0, 0.0], [0.79857, 0.90286, 0.80214], [0.91571, 0.66857, 0.62643], [0.85714, 0.28571, 0.71429], [0.65571, 0.18857, 0.51643], [0.77286, 0.95429, 0.34071], [0.71429, 0.57143, 0.42857], [0.51286, 0.47429, 0.23071], [0.63, 0.24, 0.055], [0.57143, 0.85714, 0.14286], [0.37, 0.76, 0.945], [0.48714, 0.52571, 0.76929], [0.42857, 0.14286, 0.85714], [0.22714, 0.04571, 0.65929], [0.34429, 0.81143, 0.48357], [0.28571, 0.42857, 0.57143], [0.08429, 0.33143, 0.37357], [0.20143, 0.09714, 0.19786], [0.14286, 0.71429, 0.28571], [0.94143, 0.61714, 0.08786], [0.05857, 0.38286, 0.91214]]}, "structure_after_relaxing": {"cell_angstrom": [[6.3618, 0.0001, -0.0039], [1.2724, 6.925, -0.0475], [2.5402, 2.0736, 7.4198]], "symbols": ["Ag", "Ga", "Ga", "Cu", "Ga", "Ga", "Cu", "Ga", "Ga", "Cu", "Ga", "Ga", "Cu", "Ga", "Ga", "Cu", "Ga", "Ga", "Cu", "Ga", "Ga"], "fractional_positions": [[0.0, 0.0, 0.0], [0.78352, 0.91143, 0.80089], [0.92087, 0.66053, 0.62023], [0.85499, 0.28773, 0.71224], [0.64991, 0.19942, 0.52238], [0.77148, 0.94316, 0.34865], [0.71476, 0.57075, 0.43068], [0.50988, 0.48236, 0.23774], [0.61902, 0.24071, 0.04759], [0.57742, 0.85493, 0.14575], [0.38098, 0.75929, 0.95241], [0.49012, 0.51764, 0.76226], [0.42258, 0.14507, 0.85425], [0.22852, 0.05684, 0.65135], [0.35009, 0.80058, 0.47762], [0.28524, 0.42925, 0.56932], [0.07913, 0.33947, 0.37977], [0.21648, 0.08857, 0.19911], [0.14501, 0.71227, 0.28776], [0.93602, 0.61077, 0.10194], [0.06398, 0.38923, 0.89806]]}, "additives_sites": "One ordered arrangement, the lowest that the learned potential PET-MAD found on relaxing candidates. It also gave the starting volume.", "unused_percentage": "Where the design's additive is \"none\", nothing is added, and the percentage beside it has no effect.", "run_times": ["search of arrangements with the learned potential PET-MAD (21 atoms): 15 s on 16 vCPUs (AMD EPYC).", "r²SCAN relaxation of the cell, 2 runs (21 atoms): 184 to 2,017 s each on 16 vCPUs (AMD EPYC, Intel Xeon).", "r²SCAN bands in the DFT code (21 atoms): 58 s on 16 vCPUs (AMD EPYC)."]}